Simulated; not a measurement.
{"formula": "Zr6RhTe2", "space_group": "P-62m", "property": "dilute substitutional solute", "of": {"solute": "Al"}, "method": {"name": "r²SCAN supercell, relaxed in a fixed cell and corrected for its strain", "program": "dft", "known_error": "In pure non-magnetic metals, plain r²SCAN missed 22 measured heats of solution by 0.13 eV on average and up to 0.5, 32 changes of volume by 0.6 Å³ and up to 3.8, with transition metals' the worst, and 18 bindings with a vacancy by 0.07 eV and up to 0.2, and all three heats at saturation were 0.3 to 0.7 eV too high; no compound was checked."}, "notes": ["One atom of Al took the place of one of Te or Rh or Zr in a supercell of 54 atoms that repeats every 10.7 Å, and the atoms were relaxed in the fixed cell. Each of four unlike sites was calculated.", "An element's sites are numbered in the order in which the structure lists them.", "The values leave out spin–orbit coupling."], "structure": {"cell": {"a": 7.829, "c": 3.682}, "sites": [["Zr", "3f", 0.4083, 0, 0], ["Zr", "3g", 0.7538, 0, 0.5], ["Rh", "1a", 0, 0, 0], ["Te", "2d", "1/3", "2/3", 0.5]], "relaxed_in": "r²SCAN", "starting_structure": "a calculated one, made by putting other elements into a structure from the Materials Project or the Crystallography Open Database and relaxing it with the learned potential PET-OMat"}, "values": {"replaces": "Te", "heat_of_solution_from_its_element_eV": -1.46, "chemical_potential_of_the_replaced_atom_for_that_heat_from_its_element_eV": -2.42, "heat_of_solution_at_saturation_eV": -0.25, "change_of_volume_Å3_per_solute_atom": -3.8}, "ground_state": {"method": "r²SCAN", "program": "dft", "energy_above_hull_meV_per_atom": 0, "magnetic_order": "none"}, "notes_on_the_results": {"notes": ["Its heat of solution on Te is −1.46 eV, counted from fcc Al (space group Fm-3m), so dissolving it gives off heat. That is for the growth of the host that favours the solute most, with a chemical potential, counted from the element at 0 K, of −2.42 eV for Te, in equilibrium with elemental Zr and solid Zr₇Rh₃ from Alexandria. The heat would be −1.06 eV on Rh, 0.21 eV on Zr2 and 0.97 eV on Zr1, in the growth that favours each. So those differences needn't be site preferences. The Al prefers the site of Te to that of Rh by 0.63 eV where the host is grown poorest in Te, the site of Te to that of Rh by 0.28 eV where it is poorest in Rh, and the site of Te to that of Rh by 0.34 eV where it is poorest in Zr. At saturation the heat on Te is −0.25 eV, with chemical potentials, counted from the elements at 0 K, of −1.16 eV for Al and −2.38 eV for Te, in equilibrium with solid ZrRh from the Materials Project, solid Zr₄Al₃ from the Materials Project and solid Zr₃Al from the Materials Project. With little or no cost even then, it may dissolve far beyond the dilute limit, or form a compound that isn't listed.", "With the Al on Te, relaxing moves the nearest atoms: 9 Zr by 0.04 Å inwards. The Al stays on the site, and as nearest neighbours has 9 Zr at 2.96 Å. By the cell's stress and the host's bulk modulus, each atom of Al would shrink the crystal by 3.8 Å³, or 18% of a mean atom's volume. This state has no moments, and no run started with one on the solute.", "On Rh the Al would change the volume by +3.5 Å³, and has 9 Zr at 2.76 to 3.08 Å. On Zr2 it would change the volume by −5.9 Å³, and has 2 Rh at 2.52 Å, 2 Zr at 3.14 Å and 2 Te at 3.17 Å. On Zr1 it would change the volume by −1.8 Å³, and has 1 Rh at 2.75 Å, 6 Zr at 3.10 to 3.40 Å and 4 Te at 3.13 to 3.18 Å.", "No site between the atoms was calculated. Each cell was relaxed again after the Al had been pushed 0.3 Å off its place, so that no symmetry could hold it. That gained no more than 0.02 eV. A lower form may still have been missed. Zero-point motion and the entropy of vibrations are left out."]}, "run_times": {"this_property": ["Choice of a supercell: 3 s on 16 vCPUs (AMD EPYC).", "r²SCAN single point, 11 runs: from 35 s (9 atoms, 1,050 k-points) to 5.7 min (54 atoms, 175 k-points) on 16 vCPUs, summing to 29 min.", "r²SCAN relaxation in a fixed cell, 12 runs (54 atoms, 3×3×3 k-mesh): from 56 s to 5.8 min (both of those: 5 steps) on 16 vCPUs (Intel Xeon), summing to 28 min.", "Together these used 15 vCPU-hours.", "Its runs, timed or not, include those on the perfect crystal, but not any shared ones behind its elements' energies and its competing phases."]}}